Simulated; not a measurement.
{"formula": "Pt2AuGe4", "space_group": "C2/m", "property": "orbital make-up of the electronic states", "method": {"name": "r²SCAN, with Löwdin's projections of the states", "program": "our DFT code", "known_error": "In our tests on 61 crystals, our DFT code and VASP agreed within 0.05 eV on a centre and 1 point on a share nine times in ten, but another choice of orbitals often changes a share by 10 to 60% of itself, and typically moves a centre by 0.1 eV, or by 0.3 for an early metal's d and 0.7 for a metal's p."}, "notes": ["Our DFT code projects the states on free atoms' orbitals, made orthogonal by Löwdin's method, and our own script averages over energy, so counts and shares are approximate.", "A shell's centre is the mean energy of the middle 80% of its filled states, over all its element's atoms, and its marks are the means around their 10% and 90% points. Its count includes its share of the bonds, so a formally empty shell has one too.", "Energies are from the Fermi level, and states are counted down to −12 eV, or −17 for Ge 4s and Ge 4p. A shell may have gaps between its marks, so its centre is a mean and needn't be a level. Weight in a distant band can pull a mark far out, and the centre too.", "Densities of states are of both spins, and are converged to about 5%, except beside narrow peaks and in dips. Those at the Fermi level are averaged over about 0.1 eV, so beside a steep edge they take in its tail.", "The rest of the states lies in shells that aren't named, such as most elements' outer s, or in no orbital, as between the atoms. Most metals' empty p shells aren't projected on, so their neighbours' counts and shares take in part of that weight.", "These states are calculated without spin–orbit coupling, which would split Au 5d and Pt 5d."], "values": {"filled_shells": {"Pt 5d": {"electrons_per_atom": 8.9, "centre_eV": -4.38, "lower_mark_eV": -6.8, "upper_mark_eV": -2.3}, "Au 5d": {"electrons_per_atom": 9.6, "centre_eV": -4.94, "lower_mark_eV": -6.4, "upper_mark_eV": -3.2}, "Ge 4s": {"electrons_per_atom": 1.6, "centre_eV": -8.66, "lower_mark_eV": -11.5, "upper_mark_eV": -2.1}, "Ge 4p": {"electrons_per_atom": 2.6, "centre_eV": -4.07, "lower_mark_eV": -8.3, "upper_mark_eV": -0.8}}, "states_at_the_fermi_level_per_eV_per_atom": 0.29, "mean_states_per_eV_per_atom_in_ranges_from_the_fermi_level": {"−1.5 to 0 eV": 0.37, "−0.3 to 0 eV": 0.28, "0 to 0.3 eV": 0.31, "0 to 1.5 eV": 0.36}, "shares_at_the_fermi_level_percent": {"Ge 4p": 56, "Pt 5d": 17, "Ge 4s": 13, "Au 5d": 6, "the rest": 8}, "states_at_the_fermi_level_per_eV_per_atom_of_its_element": {"Pt 5d": 0.17, "Au 5d": 0.12, "Ge 4s": 0.065, "Ge 4p": 0.29}}, "structure": {"cell": {"a": 7.269, "b": 4.022, "c": 9.341, "beta": 108.9}, "sites": [["Pt", "4i", 0.0747, 0, 0.3066], ["Au", "2a", 0, 0, 0], ["Ge", "4i", 0.2084, 0, 0.5964], ["Ge", "4i", 0.3651, 0, 0.1704]], "relaxed_in": "r²SCAN", "starting_structure": "a calculated one from the Alexandria database"}, "ground_state": {"method": "r²SCAN", "program": "our DFT code", "energy_above_hull_meV_per_atom": 60, "magnetic_order": "none"}, "notes_on_the_results": {"notes": ["Within 1.5 eV of the Fermi level the density of states, per eV and atom and averaged over about 0.1 eV, is highest (0.49) at −1.20 eV. Within 1.5 eV of the Fermi level it is lowest (0.27) at −0.15 eV."]}, "run_times": {"this_property": ["Our DFT code, r²SCAN single point with density of states (7 atoms, 10×10×10 k-mesh, 19×19×19 k-mesh for the density of states): 68 s on 16 vCPUs (AMD EPYC)."]}}